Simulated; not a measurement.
{"formula": "NiVAsO6", "space_group": "P-31c", "property": "magnetic ground state among collinear orders", "method": {"name": "r²SCAN+U (U = 2.4 eV on Ni and 1 eV on V)", "program": "dft", "known_error": "On oxides and halides with a U in our tests, it told rightly whether a magnet has a net moment or is an antiferromagnet in 158 of 184, missed measured ordered moments by 0.3 μB on average, and gave an order to 10 of 11 that really have none. Its competing phases and elements may have used any of our builds. Put on one zero, their energies agreed within 0.13 meV per atom in nine of ten, but about one magnetic run in fifty ended in another state."}, "notes": ["The moments are spins alone, and a site's is that within a sphere whose radius is about 0.4 of its atom's shortest bond.", "In our tests on oxides of divalent Mn or Ni, the gap in r²SCAN with a U was mostly too narrow, by up to 1.8 eV."], "caution": "Some of these results are doubtful; see the notes after them.", "structure": {"cell": {"a": 4.83, "c": 8.784}, "sites": [["Ni", "2b", 0, 0, 0], ["V", "2c", "1/3", "2/3", 0.25], ["As", "2d", "2/3", "1/3", 0.25], ["O", "12i", 0.007, 0.3633, 0.6356]], "relaxed_in": "r²SCAN+U (U = 2.4 eV on Ni and 1 eV on V)", "starting_structure": "a calculated one from the Alexandria database"}, "values": {"magnetic_order": "antiferromagnetic", "kind_of_order_is_decided_in_this_method": true, "net_moment_μB_per_formula_unit": 0.0, "site_moments_μB": {"Ni": [1.74, -1.74]}, "list_of_orders": [{"order": "the ground state's order (spins opposed in all of the Ni–Ni pairs at 4.39 Å and none at 4.83 Å)", "energy_meV_per_magnetic_atom": -4.4}, {"order": "spins opposed in none of the Ni–Ni pairs at 4.39 Å and 2/3 at 4.83 Å", "energy_meV_per_magnetic_atom": -4.3}, {"order": "spins opposed in half of the Ni–Ni pairs at 4.39 Å and 2/3 at 4.83 Å", "energy_meV_per_magnetic_atom": -3.6}, {"order": "spins opposed in all of the Ni–Ni pairs at 4.39 Å and 2/3 at 4.83 Å", "energy_meV_per_magnetic_atom": -2.9}, {"order": "parallel spins", "energy_meV_per_magnetic_atom": 0}]}, "ground_state": {"method": "r²SCAN+U", "program": "dft", "energy_above_hull_meV_per_atom": 76}, "notes_on_the_results": {"notes": ["By their coarse meshes of k-points, the list's energies can be several meV off.", "Spins are opposed in all of the Ni–Ni pairs at 4.39 Å and in none at 4.83 Å. The spins form alternating (001) layers, 4.4 Å apart.", "This is the lowest state found from eight collinear starts. The list's distances and energies, per Ni, are from rougher runs with fewer k-points, on the structure relaxed from parallel spins. With the full k-points, and relaxed only where that promised a gain, this state lies 4.4 meV per Ni below parallel spins. Relaxing this order promised next to no gain, so its structure is the one to which the parallel start relaxed. The list leaves out further states, from −2.3 up."]}}